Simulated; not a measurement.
{"formula": "TiPt6Sb", "space_group": "P4/mmm", "property": "plasma frequency and Fermi velocity", "method": {"name": "r²SCAN", "program": "The DFT code and BoltzTraP2 26.3.1", "known_error": "In our tests on 28 metals, its plasma frequencies missed the measured ones by 13% in the median and were mostly too high, most of all in the magnets Fe and FeSn, at 1.7 and 2.6 times the measured."}, "notes": ["BoltzTraP2 interpolated the bands from 164 irreducible k-points. The sums over the Fermi surface are at 300 K, without spin–orbit coupling. The plasma frequency is Drude's, unscreened. All electrons are taken to have one mean free path λ, which isn't calculated. Correlations that make electrons heavier are left out."], "values": {"plasma_frequency_eV": 2.69, "rms_fermi_velocity_1e5_m_per_s": 2.58, "resistivity_times_mean_free_path_1e-16_ohm_m2": 19.4, "lowest_plasma_frequency_eV": 2.56, "highest_plasma_frequency_eV": 2.75, "resistivity_times_mean_free_path_along_best_axis_1e-16_ohm_m2": 18.3, "resistivity_times_mean_free_path_along_worst_axis_1e-16_ohm_m2": 22.2}, "structure": {"cell": {"a": 3.968, "c": 8.071}, "sites": [["Ti", "1a", 0, 0, 0], ["Pt", "1c", 0.5, 0.5, 0], ["Pt", "1d", 0.5, 0.5, 0.5], ["Pt", "4i", 0, 0.5, 0.2351], ["Sb", "1b", 0, 0, 0.5]], "relaxed_in": "r²SCAN", "starting_structure": "a calculated one from the Alexandria database"}, "ground_state": {"method": "r²SCAN", "program": "dft", "energy_above_hull_meV_per_atom": 80, "magnetic_order": "none"}, "notes_on_the_results": {"notes": ["The plasma frequency is 2.75 eV in the ab plane and 2.56 along c, with a root mean square of 2.69. On their own k-mesh, these sums have 0.66 states per eV and atom at the Fermi level.", "The resistivity times λ is 18.3 × 10⁻¹⁶ Ω m² in the ab plane and 22.2 along c, with a harmonic mean of 19.4."]}, "run_times": {"this_property": ["r²SCAN single point with band energies, 2 runs (8 atoms, 384 k-points): 12 s (bands at 72 k-points) and 17 s (bands at 164 k-points) on 4 vCPUs (AMD EPYC).", "r²SCAN single point with band energies (8 atoms, 384 k-points, bands at 320 k-points): 10 s on 16 vCPUs (AMD EPYC).", "BoltzTraP2, band interpolation and Boltzmann transport, 2 runs (8 atoms, 6 bands): 3 s (72 irreducible k-points) and 3 s (164 irreducible k-points) on 4 vCPUs (AMD EPYC).", "Together these used 5.0 vCPU-minutes."]}}